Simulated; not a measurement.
{"material": "amorphous SiO₂/largely crystalline HfO₂ with an oxide layer of 75% Dy and 25% Nb", "family": "dipole layers between amorphous silica and largely crystalline hafnia", "design": {"dopant": "Dy", "codopant": "Nb", "share": 25}, "added_cations_1e14_per_cm2": {"Dy": 5.44, "Nb": 1.81}, "method": "Learned potentials made this structure. NEP89 quenched the two films, and PET-MAD relaxed them, and then, with every mass set to 25 u, melted the middle of the stack at 5000 K, held it at 3200 K for 4.5 ps, cooled it to 1400 K in 9 ps and then to 100 K, and relaxed it. r²SCAN in our DFT code at 500 eV (PAW, Γ point, dipole correction) then relaxed it for up to 12 steps, towards 0.12 eV/Å. Atoms tagged 0 stayed where the potentials put them, and those tagged 2 moved as one body. The undoped stacks' and crystalline oxides' values were calculated beforehand in our DFT code, with the same PAW files. A threshold shift is the vacuum step of a blank, which is the same stack with a layer of HfO₂, less this stack's. The learned potential is poor for open 4f shells, so it melted Y in place of Dy, and only the DFT relaxation tells the two apart. There Dy is trivalent, with its 4f electrons held in the core, so their levels are left out of the gap.", "check_against_measurements": "This method missed its check: for six elements, differences between mean shifts were 0.32 V off, where 0.25 was allowed and predicting no change gives 0.44. That supports a large change's direction, and not its size. The other quantities are unchecked. Measured with Dy alone, in other stacks: about −0.25 V from a 1 nm cap, of which an unknown share reached the interface (Van Elshocht et al., Journal of Vacuum Science and Technology B 27, 209, 2009). No measured shift was compared for Nb.", "limits": "There is no silicon channel, gate metal or fixed charge, and the layer was put at the interface by hand. The potentials have no explicit long-range electrostatics. PET-MAD's energies favour large dipoles more than r²SCAN's do, so it probably exaggerates differences between layers. The slab's free faces can set its gap. The melt's height is fixed by an assumed volume for each oxide, which the added thickness mostly repeats.", "note": "This is one small glass. Its step scatters from glass to glass by 0.6 to 1.2 V, depending on the layer, so only the mean of many is a prediction. A state's shares are as our DFT code divides it among the atoms, and another division would give other shares.", "caution": "Some of these results are doubtful; see the notes after them.", "zero_of_the_shifts": "The blank only adds HfO₂ to HfO₂, which should shift nothing, yet its vacuum step lies 0.26 ± 0.05 V from that of the stack with no layer, for an unknown cause. So the zero of these shifts is unsure by about that much, and those from the blank were mostly more negative than the measured ones.", "threshold_shift_of_all_cells_V": {"mean": -0.32, "standard_error": 0.066, "cells": 128, "mean_from_the_stack_with_no_layer": -0.056}, "r2SCAN": {"vacuum_step_hafnia_less_silica_eV": -1.504, "slab_gap_eV": 3.411, "highest_filled_state_shares": {"Si": 0.02, "O": 0.95, "Hf": 0.01, "Dy": 0.02, "Nb": 0.0}, "lowest_empty_state_shares": {"Si": 0.01, "O": 0.34, "Hf": 0.04, "Dy": 0.07, "Nb": 0.55}, "threshold_shift_V": -0.518, "largest_force_left_eV_per_angstrom": 0.106, "dopants": {"Dy": {"effective_coordination_number": 4.87, "oxygen_bond_angstrom": 2.249, "share_of_its_oxygens_on_Si": 0.62, "share_of_its_oxygens_on_Hf": 0.29}, "Nb": {"effective_coordination_number": 4.54, "oxygen_bond_angstrom": 1.907, "share_of_its_oxygens_on_Si": 0.4, "share_of_its_oxygens_on_Hf": 0.4}}, "Si_O_Si_bridges": 39, "oxygens_on_one_Si": 18, "O_O_bonds": 0}, "structure_from_the_learned_potentials": {"cell_angstrom": [10.5, 10.5, 30.0], "elements": "Si O Si O Si O Si Si O O O Si O Si O O O Si O O O O Si O Si O O O O Si O O O O O O Si Si Si Si Si O O O O O Si O O O O O O O O O Si O O O Si Si O O O Si O Si O O Si Si O O Hf Hf O O Hf O Hf O O O O Hf Hf O Hf O Hf O O Hf O O O O O Hf O Hf O O O O Hf O O O O Hf O O Hf O O Hf Hf O O Hf O Hf Hf O Hf O O O Hf O O O Hf O O O O O O Hf Hf O O Dy O Dy O O O O O Dy O O O O Dy Dy O Nb Dy O Nb O", "tags": "0101000011111101111111011001100100101110100001111000001000010100110100101212211221211221122211122111212111112212111122111222121212212212221212221111111111111111111111", "positions_angstrom": [[3.743, 9.258, 7.553], [5.357, 3.37, 11.313], [0.996, 9.025, 6.712], [1.578, 4.971, 20.359], [5.669, 6.847, 7.719], [3.729, 0.395, 7.766], [1.188, 6.043, 6.392], [9.689, 3.949, 6.161], [6.037, 9.059, 11.1], [8.316, 0.198, 15.226], [5.229, 4.544, 17.058], [8.687, 1.054, 9.614], [0.995, 7.96, 10.674], [1.9, 4.654, 11.024], [6.398, 7.084, 9.144], [7.677, 3.953, 12.592], [0.544, 9.202, 13.969], [2.819, 7.664, 15.748], [0.485, 4.694, 10.15], [8.547, 10.133, 10.414], [0.53, 1.397, 16.44], [7.432, 1.51, 12.981], [3.985, 4.706, 6.514], [1.888, 10.43, 10.248], [7.303, 0.254, 13.94], [5.349, 4.508, 5.588], [6.988, 3.467, 7.421], [8.762, 2.225, 10.745], [9.912, 2.497, 13.025], [10.188, 5.199, 8.826], [9.614, 4.097, 7.788], [5.828, 10.363, 14.48], [8.946, 6.193, 9.111], [3.477, 3.138, 6.752], [2.755, 6.014, 11.233], [4.702, 2.614, 8.834], [6.342, 4.54, 11.835], [7.599, 9.148, 11.327], [4.245, 2.598, 10.415], [4.295, 1.884, 7.449], [8.465, 2.558, 12.31], [2.595, 9.152, 6.404], [4.532, 5.652, 7.764], [8.241, 4.316, 5.455], [0.747, 9.041, 8.322], [2.827, 3.418, 10.523], [2.951, 0.062, 11.491], [8.155, 7.609, 11.115], [2.294, 0.736, 12.745], [8.18, 1.117, 6.417], [0.695, 7.567, 6.045], [9.844, 1.242, 8.426], [0.072, 10.287, 6.223], [0.232, 5.026, 5.574], [1.773, 2.529, 14.404], [2.716, 5.594, 5.988], [6.854, 4.629, 6.27], [5.634, 1.477, 6.637], [7.288, 1.22, 8.828], [4.123, 1.066, 10.916], [9.772, 1.103, 6.775], [4.97, 3.019, 16.356], [5.046, 8.304, 7.216], [3.22, 8.6, 8.946], [7.03, 5.168, 10.511], [7.693, 6.526, 10.01], [6.85, 6.189, 6.78], [1.648, 8.952, 9.641], [0.929, 5.877, 8.003], [10.278, 2.436, 5.977], [0.672, 3.347, 13.589], [7.044, 1.832, 7.332], [1.507, 3.196, 18.571], [3.043, 3.07, 22.532], [5.633, 1.42, 19.216], [1.795, 6.562, 24.118], [5.898, 4.816, 24.542], [5.633, 5.74, 12.661], [2.97, 10.095, 20.438], [0.648, 4.813, 24.545], [1.795, 3.064, 24.118], [3.365, 2.713, 16.418], [8.293, 3.063, 22.533], [6.673, 6.283, 19.331], [9.839, 6.564, 19.026], [9.706, 8.312, 23.014], [7.045, 3.064, 24.119], [8.075, 5.29, 15.828], [2.672, 2.879, 20.3], [0.65, 8.313, 24.539], [4.457, 8.316, 23.014], [5.572, 10.066, 22.729], [4.193, 4.925, 20.869], [5.246, 4.799, 19.049], [9.244, 3.0, 18.671], [0.65, 1.314, 24.541], [8.292, 6.567, 22.532], [9.532, 1.277, 20.899], [3.403, 9.198, 15.313], [5.44, 8.176, 19.188], [3.091, 4.818, 24.49], [8.337, 6.777, 20.415], [0.321, 6.561, 22.729], [0.449, 5.006, 17.116], [4.212, 8.231, 20.914], [9.783, 9.83, 18.485], [8.393, 10.167, 20.311], [1.777, 1.094, 20.205], [0.323, 3.064, 22.728], [3.041, 10.064, 22.531], [7.061, 8.549, 20.278], [9.708, 4.812, 23.015], [1.794, 8.311, 19.84], [9.803, 6.632, 13.932], [1.455, 3.133, 16.464], [1.257, 4.398, 12.522], [8.342, 1.318, 24.49], [1.794, 10.063, 24.116], [0.343, 8.176, 18.286], [4.503, 10.074, 19.081], [6.947, 1.204, 20.833], [9.708, 1.315, 23.015], [5.899, 1.314, 24.544], [7.043, 6.565, 24.117], [8.227, 2.802, 20.47], [3.092, 8.314, 24.489], [2.844, 6.567, 20.463], [3.091, 1.316, 24.484], [9.491, 8.386, 20.902], [8.339, 4.816, 24.487], [4.457, 4.816, 23.015], [9.161, 4.768, 20.776], [8.342, 8.315, 24.49], [8.291, 10.066, 22.533], [0.041, 4.537, 19.039], [5.571, 3.065, 22.73], [3.042, 6.565, 22.532], [5.9, 8.317, 24.541], [4.387, 7.048, 15.796], [0.319, 10.063, 22.729], [7.457, 0.451, 18.634], [4.459, 1.314, 23.013], [7.045, 10.065, 24.119], [5.571, 6.566, 22.727], [2.062, 6.793, 14.663], [5.956, 5.471, 15.002], [9.809, 7.556, 16.5], [8.985, 1.104, 17.27], [5.963, 8.812, 17.308], [0.094, 4.128, 14.906], [1.965, 7.956, 17.094], [3.329, 8.987, 11.9], [5.491, 3.389, 14.877], [1.234, 7.419, 12.742], [4.089, 6.614, 18.866], [7.902, 9.525, 12.938], [4.155, 2.99, 19.033], [4.2, 1.32, 20.918], [4.534, 7.488, 11.057], [1.836, 0.297, 14.688], [6.589, 3.399, 19.54], [5.437, 8.788, 15.57], [9.148, 8.632, 14.666], [6.764, 7.758, 14.852], [9.784, 5.785, 15.627], [5.785, 1.884, 17.185]]}, "structure_after_r2SCAN": {"cell_angstrom": [10.5, 10.5, 30.0], "elements": "Si O Si O Si O Si Si O O O Si O Si O O O Si O O O O Si O Si O O O O Si O O O O O O Si Si Si Si Si O O O O O Si O O O O O O O O O Si O O O Si Si O O O Si O Si O O Si Si O O Hf Hf O O Hf O Hf O O O O Hf Hf O Hf O Hf O O Hf O O O O O Hf O Hf O O O O Hf O O O O Hf O O Hf O O Hf Hf O O Hf O Hf Hf O Hf O O O Hf O O O Hf O O O O O O Hf Hf O O Dy O Dy O O O O O Dy O O O O Dy Dy O Nb Dy O Nb O", "tags": "0101000011111101111111011001100100101110100001111000001000010100110100101212211221211221122211122111212111112212111122111222121212212212221212221111111111111111111111", "positions_angstrom": [[3.743, 9.258, 7.553], [5.373, 3.334, 11.31], [0.996, 9.025, 6.712], [1.789, 4.967, 20.247], [5.669, 6.847, 7.719], [3.729, 0.395, 7.766], [1.188, 6.043, 6.392], [9.689, 3.949, 6.161], [6.066, 9.081, 11.143], [8.5, 0.203, 15.169], [5.39, 4.517, 16.938], [8.691, 1.05, 9.6], [0.998, 7.92, 10.659], [1.942, 4.651, 10.982], [6.398, 7.084, 9.144], [7.722, 3.974, 12.547], [0.758, 9.182, 13.94], [3.026, 7.655, 15.681], [0.508, 4.679, 10.135], [8.562, 10.118, 10.377], [0.765, 1.376, 16.365], [7.553, 1.532, 12.974], [3.985, 4.706, 6.514], [1.893, 10.392, 10.27], [7.454, 0.263, 13.913], [5.349, 4.508, 5.588], [6.988, 3.467, 7.421], [8.784, 2.234, 10.709], [10.005, 2.562, 12.938], [10.188, 5.199, 8.826], [9.614, 4.097, 7.788], [5.987, 10.366, 14.45], [8.946, 6.193, 9.111], [3.477, 3.138, 6.752], [2.834, 5.995, 11.138], [4.702, 2.614, 8.834], [6.353, 4.513, 11.811], [7.634, 9.147, 11.32], [4.26, 2.562, 10.411], [4.295, 1.884, 7.449], [8.539, 2.593, 12.268], [2.595, 9.152, 6.404], [4.532, 5.652, 7.764], [8.241, 4.316, 5.455], [0.747, 9.041, 8.322], [2.83, 3.362, 10.545], [3.01, 0.019, 11.459], [8.143, 7.589, 11.116], [2.427, 0.736, 12.721], [8.18, 1.117, 6.417], [0.695, 7.567, 6.045], [9.844, 1.242, 8.426], [0.072, 10.287, 6.223], [0.232, 5.026, 5.574], [1.883, 2.554, 14.3], [2.716, 5.594, 5.988], [6.854, 4.629, 6.27], [5.634, 1.477, 6.637], [7.288, 1.22, 8.828], [4.177, 1.008, 10.85], [9.772, 1.103, 6.775], [5.149, 2.992, 16.229], [5.046, 8.304, 7.216], [3.22, 8.6, 8.946], [7.006, 5.154, 10.476], [7.69, 6.512, 10.006], [6.85, 6.189, 6.78], [1.653, 8.922, 9.638], [0.929, 5.877, 8.003], [10.278, 2.436, 5.977], [0.759, 3.386, 13.538], [7.044, 1.832, 7.332], [1.711, 3.197, 18.457], [3.246, 3.058, 22.408], [5.838, 1.401, 19.092], [1.998, 6.55, 23.994], [6.101, 4.804, 24.418], [5.658, 5.723, 12.636], [3.19, 10.075, 20.307], [0.851, 4.8, 24.421], [1.998, 3.052, 23.994], [3.543, 2.688, 16.272], [8.496, 3.051, 22.409], [6.872, 6.253, 19.237], [10.028, 6.551, 18.916], [9.909, 8.3, 22.89], [7.248, 3.052, 23.995], [8.218, 5.337, 15.802], [2.881, 2.855, 20.176], [0.853, 8.3, 24.415], [4.66, 8.304, 22.89], [5.775, 10.054, 22.605], [4.41, 4.909, 20.749], [5.45, 4.775, 18.928], [9.463, 2.993, 18.551], [0.853, 1.302, 24.417], [8.495, 6.555, 22.408], [9.735, 1.269, 20.778], [3.606, 9.171, 15.216], [5.661, 8.142, 19.07], [3.294, 4.805, 24.367], [8.537, 6.767, 20.301], [0.524, 6.548, 22.605], [0.668, 5.044, 17.034], [4.432, 8.213, 20.793], [10.0, 9.837, 18.397], [8.597, 10.156, 20.198], [2.0, 1.066, 20.036], [0.526, 3.052, 22.604], [3.244, 10.051, 22.407], [7.283, 8.528, 20.15], [9.91, 4.8, 22.891], [2.003, 8.29, 19.746], [9.98, 6.638, 13.898], [1.644, 3.141, 16.369], [1.323, 4.497, 12.509], [8.545, 1.306, 24.366], [1.996, 10.05, 23.992], [0.536, 8.18, 18.219], [4.72, 10.044, 18.957], [7.145, 1.194, 20.723], [9.91, 1.303, 22.891], [6.102, 1.302, 24.42], [7.246, 6.553, 23.993], [8.427, 2.788, 20.345], [3.295, 8.302, 24.365], [3.064, 6.552, 20.344], [3.294, 1.304, 24.36], [9.706, 8.373, 20.776], [8.542, 4.803, 24.363], [4.66, 4.803, 22.891], [9.373, 4.749, 20.663], [8.545, 8.303, 24.367], [8.494, 10.054, 22.409], [0.248, 4.536, 18.944], [5.774, 3.053, 22.606], [3.245, 6.553, 22.408], [6.103, 8.305, 24.417], [4.588, 7.038, 15.778], [0.522, 10.051, 22.605], [7.673, 0.455, 18.53], [4.662, 1.302, 22.889], [7.248, 10.052, 23.996], [5.774, 6.554, 22.603], [2.294, 6.753, 14.604], [6.124, 5.465, 14.94], [9.984, 7.59, 16.432], [9.218, 1.101, 17.184], [6.254, 8.777, 17.222], [0.182, 4.116, 14.881], [2.149, 7.98, 17.007], [3.364, 8.933, 11.867], [5.693, 3.371, 14.763], [1.386, 7.371, 12.708], [4.296, 6.594, 18.741], [8.034, 9.54, 12.899], [4.351, 2.976, 18.911], [4.404, 1.304, 20.793], [4.624, 7.448, 11.064], [2.036, 0.292, 14.67], [6.799, 3.376, 19.396], [5.642, 8.766, 15.506], [9.345, 8.654, 14.589], [6.929, 7.745, 14.727], [9.933, 5.807, 15.599], [5.956, 1.863, 17.068]]}, "notes_on_the_results": {"known_limit": "Where our DFT code holds a lanthanide's 4f shell in the core, it uses pslibrary's PAW files with an added f projector. That projector was set by agreement with VASP, so a repeat in VASP isn't wholly independent. "}, "run_times": ["melt and quench of 2 cells with the learned potential PET-MAD, 64 runs (166 atoms): 2,020 to 5,031 s each on 4 vCPUs (AMD EPYC, Intel Xeon).", "r²SCAN relaxation in our DFT code, 128 runs (166 atoms): 117 to 952 s each on 16 vCPUs (AMD EPYC, Intel Xeon).", "HSE06 single point in our DFT code, 4 runs (166 atoms): 514 to 1,185 s each on 16 vCPUs (AMD EPYC, Intel Xeon)."]}